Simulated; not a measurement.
{"formula": "CuAuSi", "space_group": "Fmmm", "property": "orbital make-up of the electronic states", "method": {"name": "r²SCAN, with Löwdin's projections of the states", "program": "our DFT code", "known_error": "In our tests on 61 crystals, our DFT code and VASP agreed within 0.05 eV on a centre and 1 point on a share nine times in ten, but another choice of orbitals often changes a share by 10 to 60% of itself, and typically moves a centre by 0.1 eV, or by 0.3 for an early metal's d and 0.7 for a metal's p."}, "notes": ["Our DFT code projects the states on free atoms' orbitals, made orthogonal by Löwdin's method, and our own script averages over energy, so counts and shares are approximate.", "A shell's centre is the mean energy of the middle 80% of its filled states, over all its element's atoms, and its marks are the means around their 10% and 90% points. Its count includes its share of the bonds, so a formally empty shell has one too.", "Energies are from the Fermi level, and states are counted down to −12 eV, or −17 for Si 3p. A shell may have gaps between its marks, so its centre is a mean and needn't be a level. Weight in a distant band can pull a mark far out, and the centre too.", "Densities of states are of both spins, and are converged to about 5%, except beside narrow peaks and in dips. Those at the Fermi level are averaged over about 0.1 eV, so beside a steep edge they take in its tail.", "The rest of the states lies in shells that aren't named, such as most elements' outer s, or in no orbital, as between the atoms. Most metals' empty p shells aren't projected on, so their neighbours' counts and shares take in part of that weight.", "These states are calculated without spin–orbit coupling, which would split Au 5d."], "values": {"filled_shells": {"Cu 3d": {"electrons_per_atom": 9.7, "centre_eV": -3.84, "lower_mark_eV": -5.4, "upper_mark_eV": -2.7}, "Au 5d": {"electrons_per_atom": 9.6, "centre_eV": -5.32, "lower_mark_eV": -7.1, "upper_mark_eV": -3.5}, "Si 3p": {"electrons_per_atom": 3.2, "centre_eV": -4.58, "lower_mark_eV": -8.2, "upper_mark_eV": -1.1}}, "states_at_the_fermi_level_per_eV_per_atom": 0.15, "mean_states_per_eV_per_atom_in_ranges_from_the_fermi_level": {"−1.5 to 0 eV": 0.25, "−0.3 to 0 eV": 0.15, "0 to 0.3 eV": 0.15, "0 to 1.5 eV": 0.28}, "shares_at_the_fermi_level_percent": {"Si 3p": 45, "Au 5d": 13, "Cu 3d": 11, "the rest": 31}, "states_at_the_fermi_level_per_eV_per_atom_of_its_element": {"Cu 3d": 0.047, "Au 5d": 0.057, "Si 3p": 0.2}}, "structure": {"cell": {"a": 4.69, "b": 6.826, "c": 11.856}, "sites": [["Cu", "8e", 0.25, 0.25, 0], ["Au", "8i", 0, 0, 0.1776], ["Si", "8i", 0, 0, 0.3917]], "relaxed_in": "r²SCAN", "starting_structure": "a calculated one from the Alexandria database"}, "ground_state": {"method": "r²SCAN", "program": "our DFT code", "energy_above_hull_meV_per_atom": 36, "magnetic_order": "none"}, "notes_on_the_results": {"notes": ["Within 1.5 eV of the Fermi level the density of states, per eV and atom and averaged over about 0.1 eV, is highest (0.40) at +1.30 eV. Within 1.5 eV of the Fermi level it is lowest (0.15) at −0.05 eV."]}, "run_times": {"this_property": ["Our DFT code, r²SCAN single point with density of states (6 atoms, 10×10×10 k-mesh, 18×18×18 k-mesh for the density of states): 21 s on 16 vCPUs (AMD EPYC)."]}}